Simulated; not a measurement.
{"formula": "Pd3Pt", "space_group": "I4/mmm", "property": "orbital make-up of the electronic states", "method": {"name": "r²SCAN, with Löwdin's projections of the states", "program": "our DFT code", "known_error": "In our tests on 61 crystals, our DFT code and VASP agreed within 0.05 eV on a centre and 1 point on a share nine times in ten, but another choice of orbitals often changes a share by 10 to 60% of itself, and typically moves a centre by 0.1 eV, or by 0.3 for an early metal's d and 0.7 for a metal's p."}, "notes": ["Our DFT code projects the states on free atoms' orbitals, made orthogonal by Löwdin's method, and our own script averages over energy, so counts and shares are approximate.", "A shell's centre is the mean energy of the middle 80% of its filled states, over all its element's atoms, and its marks are the means around their 10% and 90% points. Its count includes its share of the bonds, so a formally empty shell has one too.", "Energies are from the Fermi level, and states are counted down to −12 eV. A shell may have gaps between its marks, so its centre is a mean and needn't be a level. Weight in a distant band can pull a mark far out, and the centre too.", "Densities of states are of both spins, and are converged to about 5%, except beside narrow peaks and in dips. Those at the Fermi level are averaged over about 0.1 eV, so beside a steep edge they take in its tail.", "The rest of the states lies in shells that aren't named, such as most elements' outer s, or in no orbital, as between the atoms. Most metals' empty p shells aren't projected on, so their neighbours' counts and shares take in part of that weight.", "These states are calculated without spin–orbit coupling, which would split Pt 5d.", "The remaining notes are on the crystal's structure and ground state.", "The magnetic orders were compared without spin–orbit coupling, which is strong on Pt, and can change which is lowest."], "caution": "The crystal's structure or ground state is in some doubt; see the notes after the results.", "values": {"filled_shells": {"Pd 4d": {"electrons_per_atom": 9.2, "centre_eV": -2.72, "lower_mark_eV": -5.0, "upper_mark_eV": -0.6}, "Pt 5d": {"electrons_per_atom": 8.9, "centre_eV": -3.01, "lower_mark_eV": -5.1, "upper_mark_eV": -0.6}}, "states_at_the_fermi_level_per_eV_per_atom": 1.17, "mean_states_per_eV_per_atom_in_ranges_from_the_fermi_level": {"−1.5 to 0 eV": 1.63, "−0.3 to 0 eV": 1.48, "0 to 0.3 eV": 1.18, "0 to 1.5 eV": 0.51}, "shares_at_the_fermi_level_percent": {"Pd 4d": 68, "Pt 5d": 27, "the rest": 5}, "states_at_the_fermi_level_per_eV_per_atom_of_its_element": {"Pd 4d": 1.06, "Pt 5d": 1.24}}, "structure": {"cell": {"a": 3.916, "c": 7.842}, "sites": [["Pd", "2a", 0, 0, 0], ["Pd", "4d", 0, 0.5, 0.25], ["Pt", "2b", 0, 0, 0.5]], "relaxed_in": "r²SCAN", "starting_structure": "a calculated one from the Alexandria database"}, "ground_state": {"method": "r²SCAN", "program": "our DFT code", "energy_above_hull_meV_per_atom": 4, "magnetic_order": "ferromagnetic"}, "notes_on_the_results": {"notes": ["Within 1.5 eV of the Fermi level the density of states, per eV and atom and averaged over about 0.1 eV, is highest (2.00) at −0.40 eV. Within 1.5 eV of the Fermi level it is lowest (0.23) at +1.05 eV.", "The remaining notes are on the crystal's structure and ground state.", "DFT often gives a metal weak moments that the real one lacks, so this one's may not be real."]}, "run_times": {"this_property": ["Our DFT code, r²SCAN single point with density of states (4 atoms, 10×10×10 k-mesh, 19×19×19 k-mesh for the density of states, spin-polarised): 16 s on 16 vCPUs (Intel Xeon)."]}}